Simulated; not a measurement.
{"formula": "Ir2Cd3H12", "space_group": "P1", "property": "band gap under pressure", "method": {"name": "r²SCAN, from cells of slightly less and more volume with the shape and atoms relaxed, at 0 K", "program": "dft", "known_error": "In our tests of r²SCAN on nine mostly stiff crystals without moments, the gap's dE/d ln V was on average 1.0 eV from the measured one and its dE/dP 7 meV per GPa, though a soft crystal's error per GPa can be many times that."}, "notes": ["The slopes leave out spin–orbit coupling, which can change them.", "The remaining notes are on the crystal's structure and ground state.", "The gap in r²SCAN is typically 20 to 30% too narrow, by our tests."], "caution": "Some of these results are doubtful; see the notes after them.", "values": {"gap_slope_with_pressure_meV_per_GPa": null, "gap_slope_with_log_volume_eV": null, "least_direct_gap_slope_with_log_volume_eV": null, "hydrostatic_bulk_modulus_GPa": null}, "structure": {"cell": {"a": 4.71, "b": 4.955, "c": 8.784, "alpha": 75.89, "beta": 88.63, "gamma": 60.55}, "sites": [["Ir", "1a", 0, 0, 0], ["Ir", "1a", 0.4747, 0.1172, 0.4865], ["Cd", "1a", 0.1528, 0.7753, 0.473], ["Cd", "1a", 0.3509, 0.3168, 0.1384], ["Cd", "1a", 0.5223, -0.0289, 0.8229], ["H", "1a", 0.0359, 0.2727, 0.8598], ["H", "1a", -0.013, 0.1935, 0.1326], ["H", "1a", 0.1352, 0.227, 0.3766], ["H", "1a", 0.1967, 0.3259, 0.594], ["H", "1a", 0.3937, 0.7603, 0.0652], ["H", "1a", 0.5137, 0.4083, 0.3671], ["H", "1a", 0.5273, 0.7763, 0.6124], ["H", "1a", 0.6145, 0.2887, 0.9332], ["H", "1a", 0.693, 0.8774, 0.3754], ["H", "1a", 0.7706, 0.0929, 0.5956], ["H", "1a", 0.8911, 0.787, 0.1381], ["H", "1a", 1.0322, 0.7889, 0.8725]], "relaxed_in": "r²SCAN", "starting_structure": "a guess, made by putting other elements into another crystal's structure, and relaxing or resizing it with learned potentials"}, "ground_state": {"method": "r²SCAN", "program": "dft", "energy_above_hull_meV_per_atom": 0, "band_gap_eV": 2.93, "band_gap_with_spin_orbit_eV": 2.92, "magnetic_order": "none"}, "notes_on_the_results": {"notes": ["Under pressure the structure rearranges, with atoms moving by up to 0.14 Å, so the numbers that follow may be far off, and don't count as results. With 2% less and more volume (steps of 0.02 in ln V), and the shape and atoms relaxed, the pressure changes by +0.58 and −0.63 GPa, which is a bulk modulus of 30.1 GPa. Each 1% of volume changes a by 0.15%, b by 0.32% and c by 0.18%, and the angles too. The r²SCAN gap changes by +5 meV when squeezed and by +25 meV when stretched. Those make no single slope. The squeezed side alone gives a dE/d ln V of −0.27 eV and the stretched side 1.24, and neither counts as a result. The least direct gap changes by +45 meV when squeezed and by −35 meV when stretched. Those make no single slope. The squeezed side alone gives a dE/d ln V of −2.23 eV and the stretched side −1.76, and neither counts as a result."]}, "run_times": {"this_property": ["r²SCAN relaxation in a fixed cell, 11 runs (17 atoms, 256 k-points): from 40 s to 73 s (both of those: 5 steps) on 16 vCPUs, summing to 11 min.", "r²SCAN single point with band energies, 3 runs (17 atoms, 60 k-points, bands at 88 k-points): 12 to 13 s each on 16 vCPUs (Intel Xeon), summing to 37 s.", "Together these used 3.0 vCPU-hours."]}}